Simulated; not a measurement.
{"formula": "Cs3SnBr7", "space_group": "P4/mbm", "property": "relaxed structure and formation energy", "method": {"name": "r²SCAN+rVV10", "program": "dft"}, "notes": ["A learned potential took the relaxation's first steps, and DFT finished it. No distortion of lower symmetry was looked for, except any that an order of spins or orbitals brings, so the crystal may be unstable against one.", "The values with spin–orbit coupling rest on a further run, with no atom moved. All the others leave it out.", "The hull is built from a list of measured and predicted phases of these elements, in the same method. Most of those were relaxed by a learned potential and then loosely by DFT, which in a few left the potential's cell as it was.", "A label such as Cs1 counts that element's sites, in the structure's order.", "The formation energy is relative to bcc Cs, grey Sn and solid Br₂.", "Our list of phases has no other structure of this formula, so none was compared.", "The gap of a halide in r²SCAN+rVV10 is typically 25 to 35% too narrow, by our tests.", "With spin–orbit coupling a gap in r²SCAN+rVV10 is usually too narrow, so it needn't be nearer the real one than the gap without."], "structure": {"cell": {"a": 10.553, "c": 7.578}, "sites": [["Cs", "2a", 0, 0, 0], ["Cs", "4h", 0.1745, 0.6745, 0.5], ["Sn", "2d", 0, 0.5, 0], ["Br", "2b", 0, 0, 0.5], ["Br", "4g", 0.1734, 0.6734, 0], ["Br", "8k", 0.3773, 0.8773, 0.2479]], "relaxed_in": "r²SCAN+rVV10", "before_relaxation": {"source": "a calculated one from the Alexandria database", "space_group": "P4/mbm", "cell": {"a": 10.93, "c": 7.777}, "sites": [["Cs", "2a", 0, 0, 0], ["Cs", "4h", 0.1752, 0.6752, 0.5], ["Sn", "2d", 0, 0.5, 0], ["Br", "2b", 0, 0, 0.5], ["Br", "4g", 0.1705, 0.6705, 0], ["Br", "8k", 0.3801, 0.8801, 0.2448]]}}, "values": {"formation_energy_eV_per_atom": -1.515, "energy_above_hull_meV_per_atom": 54, "cohesive_energy_eV_per_atom": 2.98, "band_gap_eV": 1.92, "gap_is_direct": true, "least_direct_gap_eV": 1.92, "density_g_per_cm3": 4.24, "volume_Å3_per_atom": 38.36, "magnetic_order": "none", "formation_energy_with_spin_orbit_eV_per_atom": -1.511, "band_gap_with_spin_orbit_eV": 1.8, "least_direct_gap_with_spin_orbit_eV": 1.8, "dimensions_of_bonding": 3, "is_polar": false, "nearest_neighbours_Å": {"Sn–Br": 2.59, "Cs–Br": 3.58}, "neighbours": {"Cs1": "6 Br (2 at 3.79 and 4 at 3.90 Å) [CsBr₆ octahedron; 8 more Br at 4.59 Å]", "Cs2": "10 Br at 3.58 to 3.90 Å", "Sn": "6 Br (2 at 2.59 and 4 at 2.62 Å) [SnBr₆ octahedron]", "Br1": "6 Cs (2 at 3.79 and 4 at 3.90 Å)", "Br2": "1 Sn at 2.59 Å and 4 Cs (2 at 3.79 and 2 at 3.90 Å)", "Br3": "1 Sn at 2.62 Å and 3 Cs (1 at 3.58 and 2 at 3.71 Å)"}, "lowest_mixture_of_other_formulas": [{"formula": "Cs2SnBr6", "space_group": "Fm-3m", "share_of_atoms": 0.818, "formation_energy_eV_per_atom": -1.459, "structure_is_from": "the Materials Project"}, {"formula": "CsBr", "space_group": "Pm-3m", "share_of_atoms": 0.182, "formation_energy_eV_per_atom": -2.06, "structure_is_from": "the Materials Project"}], "energy_above_that_mixture_meV_per_atom": 54}, "notes_on_the_results": {"notes": ["The relaxed crystal is itself among the listed phases, one from Alexandria.", "No moments survive from a start with parallel spins.", "The band gap is direct, at Γ."], "on_the_method": {"known_error": "On compounds with a large volume per atom in our tests, it missed measured formation enthalpies by 0.06 eV per atom and volumes by 1.7% on average. Its competing phases and elements may have used any of our builds. Put on one zero, their energies agreed within 0.13 meV per atom in nine of ten, but about one magnetic run in fifty ended in another state."}}, "run_times": {"relaxation_and_ground_state": ["The learned potential PET-MAD, first guess at the structure, which DFT may not use (22 atoms): 9 s on 4 vCPUs (AMD EPYC).", "r²SCAN+rVV10 single point (22 atoms, 3×3×3 k-mesh, spin-polarised): 17 s on 16 vCPUs (Intel Xeon).", "r²SCAN+rVV10 single point (22 atoms, 8 k-points): 14 s on 4 vCPUs (Intel Xeon).", "r²SCAN+rVV10 relaxation, 2 runs (22 atoms): 16 s (54 k-points, 2 steps) and 24 s (3×3×3 k-mesh, 6 steps) on 16 vCPUs (Intel Xeon).", "r²SCAN+rVV10 single point with band energies, 2 runs (22 atoms, 3×3×3 k-mesh): 15 s (bands at 13 k-points) and 17 s (bands at 31 k-points) on 16 vCPUs (Intel Xeon).", "r²SCAN+rVV10+SOC single point with band energies, 2 runs (22 atoms, 8 k-points): 26 s (bands at 10 k-points) and 26 s (with a search for the band edges over many further k-points) on 16 vCPUs (Intel Xeon).", "Together these used 39 vCPU-minutes."]}}